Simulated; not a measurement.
{"formula": "Ca2MgCr2O8·2H2O", "space_group": "P-1", "property": "band gap", "method": {"name": "HSE06, without phonons or spin–orbit coupling", "program": "dft", "known_error": "In our tests on 44 magnetic insulators of 3d metals, HSE06 missed the measured gap, mostly an edge of absorption, by 0.7 eV on average, and was usually too wide."}, "notes": ["The least direct gap is taken within one spin.", "HSE06's band edges were sought on its k-mesh, at points where the ground state's bands lie at or near their edges, and where its own levels pointed to a narrower gap. So a place that symmetry doesn't fix is usually taken from those bands, and is only rough.", "Coordinates of k are in the reciprocal axes of the conventional cell.", "The remaining notes are on the crystal's structure and ground state.", "r²SCAN+U can choose the wrong magnetic order, or give one to a crystal that really has none."], "caution": "The crystal's structure or ground state is in some doubt; see the notes after the results.", "values": {"band_gap_eV": 2.39, "gap_type": "indirect", "valence_top_at": "zone-boundary point k = (0.5, 0, −0.5)", "conduction_bottom_at": "near k = (0.13, 0.24, −0.32)", "least_direct_gap_eV": 2.43, "least_direct_gap_at": "near k = (0.19, 0.25, −0.41)", "sizes_of_the_largest_moments_within_atomic_spheres_μB": {"Cr": 0.77}}, "structure": {"cell": {"a": 5.551, "b": 5.867, "c": 6.96, "alpha": 107.97, "beta": 96.84, "gamma": 109.28}, "sites": [["Ca", "2i", 0.3444, 0.6989, 0.2272], ["Mg", "1a", 0, 0, 0], ["Cr", "2i", 0.3323, 0.6635, 0.7537], ["O", "2i", 0.0747, 0.6619, 0.8717], ["O", "2i", 0.0773, 0.9548, 0.2752], ["O", "2i", 0.2879, 0.3518, 0.6162], ["O", "2i", 0.355, 0.8446, 0.6091], ["O", "2i", 0.3983, 0.2446, 0.0489], ["H", "2i", 0.0752, 0.1578, 0.6884], ["H", "2i", 0.1625, 0.1191, 0.4006]], "relaxed_in": "r²SCAN+U (U = 1 eV on Cr)", "starting_structure": "a calculated one from the Open Quantum Materials Database"}, "ground_state": {"method": "r²SCAN+U", "program": "dft", "energy_above_hull_meV_per_atom": 47, "band_gap_eV": 0.66, "magnetic_order": "ferromagnetic", "kind_of_order_is_decided_in_this_method": false}, "notes_on_the_results": {"notes": ["Both edges belong to the majority spin.", "The remaining notes are on the crystal's structure and ground state.", "The magnetic order is undecided, since the lowest states are too close to rank with confidence.", "The gap depends on the order: in r²SCAN+U and on the same k-points, another state, with opposed spins and no net moment, has a gap that is 0.13 eV wider."]}, "run_times": {"this_property": ["HSE06 single point with band energies (19 atoms, 48 k-points, bands at 6 k-points, spin-polarised): 70 s on 16 vCPUs (Intel Xeon)."]}}